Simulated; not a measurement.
{"series": "one dangling bond's passivants (at H186, a dangling bond on N, backed by two Si) in a stack of Si₃N₄ on the polar faces of GaN, by the passivant", "what_changes": "the passivant", "about": "These values are gathered from the members' own records, and the series may have further members that aren't given here. A pair of members is compared in the methods that have both. The methods disagree on it if two put it in opposite orders, each by more than any stated margin, and it's otherwise too close to tell if one is within that margin. Signs are counted likewise. A percentage is null where the mean size is within the margin. Agreement between methods doesn't show that they're right.", "quantities": [{"quantity": "the binding energy against the free atoms or radicals, in eV, with the Fermi level at mid-gap in GaN", "methods_and_checks": ["Plane-wave PAW DFT, with waves that fade out about a cutoff of 510 eV and end at 561, the one k-point (¼, ¼, ¼) and 0.01 eV of Gaussian smearing. The meta-GGA r²SCAN and the screened hybrid HSE06 each relaxed all the atoms, at a fixed lattice. The learned potential PET-MAD proposed the forms. Each defect is in its lowest held charge, and a group such as OH is whole unless a note says otherwise. A layer's band edges are calculated apart, in the same functional on a k-mesh, and lined up by the potential at its inner atoms. They are the bulk material's, and lack a thin layer's confinement, though a monolayer's are those of the lone sheet. A crystal's have r²SCAN's shift from spin–orbit coupling, which nothing else has, and a glass's lie in the tails of its bands. Against 10 measured activation energies of H₂'s reaction with dangling bonds and of the H's loss, with zero-point terms, HSE06 was 0.35 eV off on average (16% of their size). That missed our marks, but beat predicting no change between like cases. The others' mean misses were: HISS 0.36 eV (17%), r²SCAN 0.39 eV (18%). At the Si and Ge of a channel, its barriers counted from H₂ in the gas were on average 0.33 eV too low (21%), and its energies to free an H atom 0.48 eV too high (18%). Some of the measured barriers count from H₂ dissolved in the oxide, which could move that first error by 0.1 eV (6%) either way. Those are all in Si, SiGe, SiC or SiO₂, and no other material's, passivant's or step's energy was checked. r²SCAN's anharmonic X–H stretches were on average 2.6% from 12 measured ones, some of them on free surfaces. That failed our check, as it did no better between like cases than predicting no change. Against 10 measured levels of dangling bonds at Si and SiC under SiO₂, HSE06 was 0.58 eV off on average (28% of the gap). That failed our check, as it did no better between like cases than predicting no change. On Si its +1/0 levels were on average 0.31 eV too low (28%), and its 0/−1 levels 0.13 eV too high (12%). On SiC those of a C adatom over a second-layer C, which may not be the measured centre, were 2.01 eV too high (62%). On the hollow site, which was tried afterwards, its +1/0 level was 0.43 eV too low (13%), and its 0/−1 level 0.92 eV too high (28%). Against 46 measured levels of main-group defects in bulk crystals, placed in the middle of such stacks' channels, HSE06 gave a value for 43, and was 0.13 eV off on average (7% of the gap). That missed our marks, but beat predicting no change between like cases. Against 24 measured levels of transition metals placed likewise, HSE06 was 0.18 eV off on average (13% of the gap). That passed our check. Against 9 measured levels in insulators, which are less surely assigned, HSE06 gave a value for 7, and was 0.54 eV off on average (8% of the insulator's calculated gap), mostly too low. That missed our marks, but beat predicting no change between like cases. Against 36 measured valence offsets at insulators, HSE06 was 0.73 eV off on average (36% of their size), mostly too low. That missed our marks, but beat predicting no change between like cases. HSE06's isotropic hyperfine couplings were a median of 22% from 9 measured ones. That missed our marks, but beat predicting no change between like cases. For Si₃N₄ on the polar faces of GaN, the HSE06 barrier for holes from amorphous Si₃N₄ into GaN, at its (0001) face, is 0.10 eV (23%) over the median of 4 laboratories' measurements, which span 1.6 eV. For Si₃N₄ on the polar faces of GaN, the HSE06 barrier for holes from GaN into amorphous Si₃N₄, at its (000-1) face, is 0.51 eV (11% of the latter layer's calculated gap) under the median of 2 laboratories' measurements. At the nitride's K centre (a dangling bond on Si with three N behind it), HSE06 had the neutral's spin on that Si, as measured, at 6 of 6 sites, and the measured negative U at 2 of 6 sites (with no value at 1). The mean of its two levels was 1.22 eV too low (27% of the gap). This is no independent check. "], "members": [{"member": "F", "note": "At mid-gap HSE06 has the charge −1 when bare, and −1 with the passivant. The stack was built round an H atom at this site, so a larger passivant may have less room than one that was there as the insulator grew. In HSE06's charge −1 the passivant has left the defect's own atoms, and bonds to Ga136. In HSE06's charge −2 the passivant has left the defect's own atoms, and bonds to Ga136. With the passivant: In HSE06's charge −1 and −2 every held start rebonded, so that the defect left the site at which it was made, or spread into the glass. A level to a charge that stayed includes that rearrangement, which needn't be undone when the carrier returns. With the passivant: In HSE06's charge −1 and −2 one of the stack's own H atoms has left its bond (Ga136–H159), which makes another defect. Its energy and levels include that reaction.", "HSE06": 2.1, "HISS": 2.21, "r²SCAN": 2.5}, {"member": "H", "note": "At mid-gap HSE06 has the charge −1 when bare, and 0 with the passivant. ", "HSE06": 4.44, "HISS": 4.57, "r²SCAN": 4.27}], "agreement": {"margin": 0.05, "all methods": {"on_each_member's_sign": {"agree": 2, "disagree": 0}, "on_each_pair's_order": {"agree": 1, "disagree": 0}}, "HISS against HSE06": {"on_each_member's_sign": {"agree": 2, "disagree": 0}, "on_each_pair's_order": {"agree": 1, "disagree": 0}, "mean_difference": 0.12, "mean_absolute_difference_as_percent_of_the_mean_size": 3.7, "mean_absolute_difference_in_changes_between_members_as_percent_of_their_mean_size": 0.9}, "r²SCAN against HSE06": {"on_each_member's_sign": {"agree": 2, "disagree": 0}, "on_each_pair's_order": {"agree": 1, "disagree": 0}, "mean_difference": 0.115, "mean_absolute_difference_as_percent_of_the_mean_size": 8.7, "mean_absolute_difference_in_changes_between_members_as_percent_of_their_mean_size": 24.4}}}, {"quantity": "the energy that passivation takes up, in eV, with atoms exchanged with their elements and the Fermi level at mid-gap in GaN", "methods_and_checks": ["Plane-wave PAW DFT, with waves that fade out about a cutoff of 510 eV and end at 561, the one k-point (¼, ¼, ¼) and 0.01 eV of Gaussian smearing. The meta-GGA r²SCAN and the screened hybrid HSE06 each relaxed all the atoms, at a fixed lattice. The learned potential PET-MAD proposed the forms. Each defect is in its lowest held charge, and a group such as OH is whole unless a note says otherwise. A layer's band edges are calculated apart, in the same functional on a k-mesh, and lined up by the potential at its inner atoms. They are the bulk material's, and lack a thin layer's confinement, though a monolayer's are those of the lone sheet. A crystal's have r²SCAN's shift from spin–orbit coupling, which nothing else has, and a glass's lie in the tails of its bands. Against 10 measured activation energies of H₂'s reaction with dangling bonds and of the H's loss, with zero-point terms, HSE06 was 0.35 eV off on average (16% of their size). That missed our marks, but beat predicting no change between like cases. The others' mean misses were: HISS 0.36 eV (17%), r²SCAN 0.39 eV (18%). At the Si and Ge of a channel, its barriers counted from H₂ in the gas were on average 0.33 eV too low (21%), and its energies to free an H atom 0.48 eV too high (18%). Some of the measured barriers count from H₂ dissolved in the oxide, which could move that first error by 0.1 eV (6%) either way. Those are all in Si, SiGe, SiC or SiO₂, and no other material's, passivant's or step's energy was checked. r²SCAN's anharmonic X–H stretches were on average 2.6% from 12 measured ones, some of them on free surfaces. That failed our check, as it did no better between like cases than predicting no change. Against 10 measured levels of dangling bonds at Si and SiC under SiO₂, HSE06 was 0.58 eV off on average (28% of the gap). That failed our check, as it did no better between like cases than predicting no change. On Si its +1/0 levels were on average 0.31 eV too low (28%), and its 0/−1 levels 0.13 eV too high (12%). On SiC those of a C adatom over a second-layer C, which may not be the measured centre, were 2.01 eV too high (62%). On the hollow site, which was tried afterwards, its +1/0 level was 0.43 eV too low (13%), and its 0/−1 level 0.92 eV too high (28%). Against 46 measured levels of main-group defects in bulk crystals, placed in the middle of such stacks' channels, HSE06 gave a value for 43, and was 0.13 eV off on average (7% of the gap). That missed our marks, but beat predicting no change between like cases. Against 24 measured levels of transition metals placed likewise, HSE06 was 0.18 eV off on average (13% of the gap). That passed our check. Against 9 measured levels in insulators, which are less surely assigned, HSE06 gave a value for 7, and was 0.54 eV off on average (8% of the insulator's calculated gap), mostly too low. That missed our marks, but beat predicting no change between like cases. Against 36 measured valence offsets at insulators, HSE06 was 0.73 eV off on average (36% of their size), mostly too low. That missed our marks, but beat predicting no change between like cases. HSE06's isotropic hyperfine couplings were a median of 22% from 9 measured ones. That missed our marks, but beat predicting no change between like cases. For Si₃N₄ on the polar faces of GaN, the HSE06 barrier for holes from amorphous Si₃N₄ into GaN, at its (0001) face, is 0.10 eV (23%) over the median of 4 laboratories' measurements, which span 1.6 eV. For Si₃N₄ on the polar faces of GaN, the HSE06 barrier for holes from GaN into amorphous Si₃N₄, at its (000-1) face, is 0.51 eV (11% of the latter layer's calculated gap) under the median of 2 laboratories' measurements. At the nitride's K centre (a dangling bond on Si with three N behind it), HSE06 had the neutral's spin on that Si, as measured, at 6 of 6 sites, and the measured negative U at 2 of 6 sites (with no value at 1). The mean of its two levels was 1.22 eV too low (27% of the gap). This is no independent check. "], "members": [{"member": "F", "note": "At mid-gap HSE06 has the charge −1 when bare, and −1 with the passivant. The stack was built round an H atom at this site, so a larger passivant may have less room than one that was there as the insulator grew. In HSE06's charge −1 the passivant has left the defect's own atoms, and bonds to Ga136. In HSE06's charge −2 the passivant has left the defect's own atoms, and bonds to Ga136. With the passivant: In HSE06's charge −1 and −2 every held start rebonded, so that the defect left the site at which it was made, or spread into the glass. A level to a charge that stayed includes that rearrangement, which needn't be undone when the carrier returns. With the passivant: In HSE06's charge −1 and −2 one of the stack's own H atoms has left its bond (Ga136–H159), which makes another defect. Its energy and levels include that reaction.", "HSE06": -1.33, "HISS": -1.56, "r²SCAN": -1.64}, {"member": "H", "note": "At mid-gap HSE06 has the charge −1 when bare, and 0 with the passivant. ", "HSE06": -2.17, "HISS": -2.31, "r²SCAN": -1.94}, {"member": "O in place of the N", "note": "At mid-gap HSE06 has the charge −1 when bare, and 0 with the passivant. ", "HSE06": -4.65, "HISS": -4.87, "r²SCAN": -4.49}, {"member": "S in place of the N", "note": "At mid-gap HSE06 has the charge −1 when bare, and 0 with the passivant. With the passivant: In HSE06's charge +2 every held start rebonded, so that the defect left the site at which it was made, or spread into the glass. A level to a charge that stayed includes that rearrangement, which needn't be undone when the carrier returns.", "HSE06": 0.3, "HISS": 0.36, "r²SCAN": 0.6}], "agreement": {"margin": 0.05, "all methods": {"on_each_member's_sign": {"agree": 4, "disagree": 0}, "on_each_pair's_order": {"agree": 6, "disagree": 0}}, "HISS against HSE06": {"on_each_member's_sign": {"agree": 4, "disagree": 0}, "on_each_pair's_order": {"agree": 6, "disagree": 0}, "mean_difference": -0.132, "mean_absolute_difference_as_percent_of_the_mean_size": 7.7, "mean_absolute_difference_in_changes_between_members_as_percent_of_their_mean_size": 6.1}, "r²SCAN against HSE06": {"on_each_member's_sign": {"agree": 4, "disagree": 0}, "on_each_pair's_order": {"agree": 6, "disagree": 0}, "mean_difference": 0.095, "mean_absolute_difference_as_percent_of_the_mean_size": 11.8, "mean_absolute_difference_in_changes_between_members_as_percent_of_their_mean_size": 12.1}}}]}